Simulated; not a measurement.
{"formula": "FeB", "space_group": "I4_1/amd", "property": "Bader charges", "method": {"name": "r²SCAN, with Bader's analysis of the density", "program": "our DFT code", "known_error": "In our tests on over 100 crystals, our DFT code's and VASP's mean charges of an element differed by 0.01 e in the median, and by about 0.3 e at most, in perchlorates, where our DFT code's match a calculation with all the electrons."}, "notes": ["A Bader charge is not an oxidation state: in a salt it's usually smaller, and in an alloy it also counts how the atoms share the space.", "Our own script averages the atoms' charges, and gives any maximum of the density on a bond between two like atoms of a non-metal or metalloid to those atoms.", "Electrons between the atoms, as in an electride, count as an atom's unless the density has a maximum there.", "The remaining notes are on the crystal's structure and ground state.", "r²SCAN puts the magnetic metals Cr, Fe and Co too low in energy beside many of their compounds, so one that has been made can seem unstable, most of all where that element is among its competing phases.", "r²SCAN can give a metal moments that are too large, or that the real one lacks, and can choose the wrong order."], "structure": {"origin_choice": 2, "cell": {"a": 2.919, "c": 15.321}, "sites": [["Fe", "8e", 0, 0.25, 0.0736], ["B", "8e", 0, 0.25, 0.2173]], "relaxed_in": "r²SCAN", "starting_structure": "a calculated one from the Open Quantum Materials Database"}, "values": {"mean_charges_e": {"Fe": 0.56, "B": -0.56}, "mean_basin_volumes_Å3": {"Fe": 8.9, "B": 7.4}}, "ground_state": {"method": "r²SCAN", "program": "our DFT code", "energy_above_hull_meV_per_atom": 8, "magnetic_order": "ferromagnetic"}, "notes_on_the_results": {"notes": ["The remaining notes are on the crystal's structure and ground state.", "The crystal lies 8 meV per atom above another structure of this formula, one from the Materials Project in space group Cmcm."]}, "run_times": {"this_property": ["Our DFT code, r²SCAN single point with Bader charges (8 atoms, 1,600 k-points, spin-polarised): 53 s on 4 vCPUs (AMD EPYC)."]}}